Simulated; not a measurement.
{"formula": "BaC2", "space_group": "C2/c", "property": "surface energy and band edges", "of": {"face": "(1 1 1)", "termination": "C, with Ba at 0.35 Å beneath it as cut"}, "method": {"name": "r²SCAN on a slab, with HSE06 for the band edges that are marked so", "program": "dft", "known_error": "In our tests on ten faces, ionisation energies were on average 0.4 eV off in HSE06 and 0.8 in r²SCAN, and up to 1.1 and 1.7 too low (MgO), and seven faces' affinities 0.3 and 0.4 eV off on average, and up to 0.9 and 1.2; the surface energy is untested."}, "notes": ["The band edges are the crystal's own, and leave out the face's states in the gap.", "The cut breaks 14.1 Ba–C (2.96 to 3.23 Å) bonds per nm², for the two new faces together.", "The slab is bare and stoichiometric. A learned potential (PET-OMat) chose its cut and starting positions, from which r²SCAN relaxed it, with its middle held. A reconstruction may have been missed.", "The remaining notes are on the crystal's structure and ground state.", "The gap in r²SCAN is typically 20 to 30% too narrow, by our tests."], "structure": {"cell": {"a": 7.572, "b": 4.78, "c": 8.185, "beta": 108.81}, "sites": [["Ba", "4e", 0, 0.1864, 0.25], ["C", "8f", 0.2323, 0.3495, 0.9472]], "relaxed_in": "r²SCAN", "starting_structure": "a calculated one from the Materials Project", "slab": {"atoms": 42, "thickness_A": 23.1, "surface_cell": {"a": 4.48, "b": 9.48, "gamma": 91.9}}}, "values": {"surface_energy_J_per_m2": 0.35, "ionisation_energy_eV": 4.85, "electron_affinity_eV": 2.52, "ionisation_energy_hse06_eV": 5.49, "electron_affinity_hse06_eV": 2.23, "gap_at_face_eV": 2.05, "filled_surface_states_above_valence_top_eV": 0.28, "tensile_surface_stress_averaged_over_directions_N_per_m": 0.2, "outer_atoms_move_out_from_slab_middle_A": {"C": -0.29}}, "ground_state": {"method": "r²SCAN", "program": "dft", "energy_above_hull_meV_per_atom": 44, "magnetic_order": "none"}, "run_times": {"this_property": ["The learned potential PET-OMat, first guess at the structure, which DFT may not use (6 atoms): 8 s on 4 vCPUs (AMD EPYC).", "The learned potential PET-OMat, screening and relaxations of candidate slabs, 3 runs (at most 128 atoms): from 45 s (1 face) to 3.6 min (14 faces) on 16 vCPUs, summing to 5.6 min.", "r²SCAN relaxation in a fixed cell, 6 runs (cell with vacuum): from 17 s (42 atoms, 8 k-points, 2 steps) to 23 s (42 atoms, 8 k-points, 5 steps) on 16 vCPUs (AMD EPYC), summing to 1.9 min.", "r²SCAN single point, 6 runs (cell with vacuum): from 12 s (30 atoms, 15 k-points) to 18 s (48 atoms, 9 k-points) on 16 vCPUs (AMD EPYC), summing to 87 s.", "r²SCAN single point, 6 runs: from 8 s (6 atoms, 120 k-points) to 23 s (30 atoms, 4 k-points, cell with vacuum) on 4 vCPUs (AMD EPYC), summing to 89 s.", "r²SCAN single point with band energies, 3 runs (cell with vacuum): from 28 s (42 atoms, 15 k-points, bands at 18 k-points) to 35 s (42 atoms, 15 k-points, bands at 26 k-points) on 16 vCPUs (AMD EPYC), summing to 96 s.", "r²SCAN single point with band energies, 2 runs (6 atoms, bands at 1 k-point): 5 s (63 k-points) and 6 s (75 k-points) on 4 vCPUs (AMD EPYC).", "HSE06 single point with band energies (6 atoms, 75 k-points, bands at 5 k-points): 9 s on 16 vCPUs (AMD EPYC).", "HSE06 single point, 3 runs (30 atoms, cell with vacuum): from 32 s (4 k-points) to 49 s (6 k-points) on 16 vCPUs (AMD EPYC), summing to 2.0 min.", "Together these used 3.5 vCPU-hours.", "These runs were for 3 cuts of its faces together."]}}